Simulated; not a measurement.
{"film": "amorphous Si₃N₄", "guest": "Ca", "charge": "0", "method": "Plane-wave PAW DFT in our DFT code, at Γ, in fixed periodic cells with one added atom of the guest. Many starts were proposed by a learned potential, and r²SCAN found every structure here, with a cutoff of 330 eV, coarse grids and a held total spin. Energies are single points at those structures, with a free spin and the program's search for lower electronic states, in r²SCAN, r²SCAN+rVV10 and PBEsol at 570 eV, and in HSE06 and DD-PBE0 at 510 eV. (The cutoffs are smooth, and the program's warnings quote their upper ends, 10% higher.) Another method may prefer another site, spin or path than r²SCAN's. DD-PBE0 is PBE0 with 1/ε∞ of exact exchange, here 0.24. A full shell with a wide gap was tested for a magnetic state only in r²SCAN. There is no spin–orbit coupling, and no thermal or zero-point term. A cell's highest filled and lowest empty Kohn–Sham levels are given where they lie at the guest, shifted for its images, which can put them outside the gap.", "cells": "The film is modelled by 6 periodic cells, with no surface, which were chosen from 32 for a low energy, a wide gap and few dangling bonds. First learned NEP potentials quenched them from the melt at a median rate of about 20 K/ps and a chosen density, with springs against gas molecules, and the learned PET-MAD-S 1.6 annealed those. r²SCAN, in an earlier build of our DFT code, then aged each by keeping whichever of over 100 local disturbances lowered it, and r²SCAN+rVV10 relaxed it to zero stress. This record uses 4 of them.", "check_against_measurements": "This film and charge haven't been checked. In the method's main check, which it missed, singly charged ions' barriers in SiO₂ and As₂Se₃ were about a quarter too low. Six looser comparisons were from 56% too low to 31% too high, and four disputed or doubtful measurements were missed by factors of 2 to 9.", "known_errors": "Cells' barriers scatter by a median 21% of their mean. A missed chain leaves a barrier too high, and a missed site too low. Searched twice as hard from another seed, 11 barriers under 2.8 eV moved by a mean of 7% (37% at worst). Higher ones are usually too high: 11 moved by a mean of 12% (39% at worst), mostly downwards. The RPA, at r²SCAN's structures, differed from 113 full shells' barriers by a mean of 4%, and VASP's r²SCAN from 14 barriers by 1%. In cells four times as large, 9 barriers at charge +1 moved by a mean of 1.4%, and 3 other saddles weren't found again. Real films have rarer and deeper traps, and other defects, than a few small cells do.", "film_alone": {"atoms_in_a_cell": {"N": 64, "Si": 48}, "density_g_per_cm3": 3.08, "r²SCAN_permittivity_at_Γ_as_a_median_of_three_cells": {"static": 8.44, "optical": 4.11}, "gap_at_Γ_eV": {"r²SCAN": 3.44, "r²SCAN+rVV10": 3.4, "PBEsol": 2.91, "HSE06": 4.31, "DD-PBE0": 4.98}, "flaws_summed_over_these_cells": {"N with 4 bonds": 14, "N with 2 bonds": 8, "Si with 5 bonds": 6}}, "definitions": "A cell's barrier is the highest top on the lowest chain of hops found that takes the guest from its lowest site to a site at least 10 Å away, and counts from the lowest site. The search, in r²SCAN, pulled the guest from the low sites in many directions, ran elastic bands between some of them, converged the saddles that mattered, and relaxed to both sides of each. The other methods were run only at the first site and r²SCAN's one or two highest tops, so they can miss their own highest. It's that atom's own barrier, with no field and no other defect. The charge is the whole cell's, and the barrier has no correction for its images. The film's strain energy is that of its atoms as they stand, with the guest taken away, over the untouched film. Its lasting change compares the last site with the first, each emptied and relaxed. Two of the film's atoms count as bonded up to 0.33 Å over their covalent radii's sum, unless both are Si, Ge, B or P and they share two or more N, O or C neighbours. A bond is listed as broken or made only if their distance also changes by over 0.5 Å, and a metal's contacts with metals, Si or Ge aren't listed.", "this_charge's_mean_energy_over_the_stablest_at_mid-gap_eV": {"r²SCAN": 0.0, "HSE06": 0.0}, "mean_barrier_eV": {"r²SCAN+rVV10": 5.09, "PBEsol": 4.61, "HSE06": 4.99, "DD-PBE0": 5.0}, "methods_spread_percent_of_r²SCAN's": 9, "methods_agree_on_the_cells'_order": false, "rates": {"about": "log₁₀ of the rate a second of such a move, from each method's mean barrier, with an assumed prefactor of 10¹³ a second, no field, and the film and the charge unchanged. An error of 0.2 eV is 1.5 powers of ten at 400 °C.", "100 °C": {"r²SCAN": -55.5, "r²SCAN+rVV10": -55.7, "PBEsol": -49.3, "HSE06": -54.4, "DD-PBE0": -54.5, "r²SCAN's_slowest_and_fastest_cells": [-71.0, -46.2]}, "400 °C": {"r²SCAN": -25.0, "r²SCAN+rVV10": -25.1, "PBEsol": -21.5, "HSE06": -24.4, "DD-PBE0": -24.4, "r²SCAN's_slowest_and_fastest_cells": [-33.6, -19.8]}}, "by_cell": {"cell 1": {"search": "4 paths that a learned potential proposed, 404 pulls (15 of them drawing together atoms of the film that had lost a bond) and 18 bands met 65 sites and 26 converged saddles, in 10,435 force calls, of which the last 7,027 gained little or nothing.", "barrier_eV": {"r²SCAN+rVV10": 4.42, "PBEsol": 4.12, "HSE06": 4.29, "DD-PBE0": 4.29, "r²SCAN in VASP 6.6.1": 4.37}, "r²SCAN": {"lowest_site": {"film's_bonds_changed": {"broken": {"Si–N": 3}, "made": {"Si–N": 2, "Si–Si": 1}}, "neighbours_Å": "N 2.36, N 2.44, N 2.56, N 2.66, N 2.66, N 2.68, N 2.78", "cell's_moment_μB": 0, "film's_strain_energy_eV": 5.07, "atoms_within_3.6_Å_of_the_guest_xyz": "N 0.56 -1.40 1.82; N -1.29 -1.90 -0.82; N -2.52 0.44 -0.19; N 2.33 -1.19 -0.45; N -0.52 1.91 -1.78; N 1.97 1.80 -0.32; N 1.12 1.27 2.20; Si -2.37 -0.80 -1.48; Si -2.06 2.00 -0.90; Si 1.83 -2.30 0.75; Si 3.13 0.41 -0.33; Si 1.40 -0.31 2.88; Si 0.95 2.76 -1.41; Si -0.94 -1.94 2.54; N -2.17 -0.77 2.46; Si 2.43 2.04 1.41; N -1.74 2.97 0.47; N -1.98 0.13 -2.89; Si -3.21 0.17 1.42"}, "highest_top": {"distance_from_the_lowest_site_Å": 2.7, "film's_bonds_changed_since_then": "none", "neighbours_Å": "N 2.08, N 2.33, N 2.35, N 2.44, Si 2.49, N 2.60, N 2.70, Si 2.70, N 2.93", "cell's_moment_μB": 0, "film's_strain_energy_eV": 6.39, "atoms_within_3.6_Å_of_the_guest_xyz": "N 0.62 -0.07 -1.98; N 0.79 -1.59 1.51; N -0.28 1.13 2.03; N -0.66 2.22 -0.77; Si 1.06 -0.03 2.25; N -1.91 -1.52 0.90; Si -0.47 1.14 -2.32; N 2.35 0.51 1.22; Si -1.36 2.15 0.90; Si -0.50 -2.55 0.84; Si 0.57 -1.74 -2.15; N 0.27 -2.83 -0.72; Si -2.66 -0.25 1.94; N -2.85 1.25 1.13; N -1.96 0.57 -2.94; Si 2.36 -2.38 1.26"}, "hops": [{"neighbours_at_the_top_Å": "N 2.08, N 2.33, N 2.35, N 2.44, Si 2.49, N 2.60, N 2.70, Si 2.70, N 2.93", "next_site_eV": 1.37, "neighbours_there_Å": "N 2.24, N 2.25, N 2.32, N 2.45, N 2.67, N 2.94", "guest_moves_Å": 5.1, "film's_largest_move_Å": 0.2}, {"top_eV": 2.1, "neighbours_at_the_top_Å": "N 2.26, N 2.27, N 2.28, N 2.36, N 2.90, N 3.06", "next_site_eV": 1.36, "neighbours_there_Å": "N 2.22, N 2.32, N 2.34, N 2.49, Si 2.68, N 3.03", "guest_moves_Å": 0.6, "film's_largest_move_Å": 1.2, "lesser_sites_passed": 3}, {"top_eV": 2.85, "neighbours_at_the_top_Å": "N 2.39, N 2.50, N 2.52, N 2.59, N 2.68, N 2.73, N 2.79, Si 2.80, N 2.83, Si 2.92, N 2.97", "next_site_eV": 2.12, "neighbours_there_Å": "N 2.39, N 2.56, N 2.58, N 2.59, N 2.64, N 2.65, N 2.72, Si 2.87, N 2.89, N 2.92", "guest_moves_Å": 2.5, "film's_largest_move_Å": 1.1, "lesser_sites_passed": 1}, {"top_eV": 2.77, "neighbours_at_the_top_Å": "N 2.40, N 2.53, N 2.55, N 2.56, N 2.65, N 2.65, N 2.69, Si 2.83, N 2.87, N 2.90", "next_site_eV": 0.82, "neighbours_there_Å": "N 2.39, N 2.40, N 2.57, N 2.60, N 2.64, N 2.66, N 2.91, N 2.96", "guest_moves_Å": 0.2, "film's_largest_move_Å": 1.1, "lesser_sites_passed": 1}, {"top_eV": 4.32, "neighbours_at_the_top_Å": "N 2.08, N 2.11, N 2.35, N 2.51, N 2.68", "next_site_eV": 0.59, "neighbours_there_Å": "N 2.31, N 2.35, N 2.40, N 2.42, N 2.44, N 2.64", "guest_moves_Å": 3.8, "film's_largest_move_Å": 0.2}, {"top_eV": 2.98, "neighbours_at_the_top_Å": "N 2.28, N 2.29, N 2.30, Si 2.48, Si 2.60, N 2.64, N 2.72, N 2.83", "next_site_eV": 2.34, "neighbours_there_Å": "N 2.17, N 2.31, N 2.42, N 2.45, N 2.54, Si 2.64, N 2.66, N 2.75, Si 2.90", "guest_moves_Å": 3.8, "film's_largest_move_Å": 1.2, "lesser_sites_passed": 2}], "film's_bonds_changed_at_the_end": {"broken": {"Si–N": 3, "Si–Si": 1}, "made": {"Si–N": 3}}, "lasting_change_in_the_film_eV": -0.19}}, "cell 2": {"search": "7 paths that a learned potential proposed, 1062 pulls (371 of them drawing together atoms of the film that had lost a bond) and 26 bands met 224 sites and 87 converged saddles, in 31,042 force calls, of which the last 7,519 gained little or nothing.", "barrier_eV": {"r²SCAN+rVV10": 4.93, "PBEsol": 4.59, "HSE06": 5.13, "DD-PBE0": 5.13}, "r²SCAN": {"lowest_site": {"film's_bonds_changed": {"broken": {"Si–N": 6}, "made": {"Si–N": 4, "Si–Si": 1}}, "neighbours_Å": "N 2.23, N 2.40, N 2.43, N 2.45, N 2.67, N 2.91", "cell's_moment_μB": 0, "film's_strain_energy_eV": 5.75, "atoms_within_3.6_Å_of_the_guest_xyz": "N -0.78 1.30 1.64; N 1.02 -2.13 -0.43; N -1.84 -1.09 1.15; N 1.25 0.10 -2.11; N 2.31 1.33 0.16; Si -2.28 0.52 1.55; N -0.57 2.61 -1.16; Si 1.99 -1.44 -1.57; Si 2.32 1.41 -1.64; N -1.49 -0.74 -2.73; Si -0.21 -3.24 -0.07; Si 0.01 0.03 -3.34; N -3.11 1.30 0.19; N -1.75 -2.79 -0.84; N 0.48 -1.91 2.78; Si -2.31 2.32 -1.01; Si -1.03 -2.67 1.98; Si 3.55 0.00 0.49"}, "highest_top": {"distance_from_the_lowest_site_Å": 1.9, "film's_bonds_changed_since_then": {"broken": {"Si–N": 4, "Si–Si": 1}, "made": {"Si–N": 4}}, "neighbours_Å": "N 2.15, N 2.32, N 2.33, N 2.48, N 2.50, N 2.83", "guest's_Bader_charge_e": 1.47, "cell's_moment_μB": 0, "film's_strain_energy_eV": 7.99, "atoms_within_3.6_Å_of_the_guest_xyz": "N -1.79 1.19 0.07; N -0.56 -1.98 1.07; N 1.39 1.25 -1.39; N -0.12 -1.81 -1.69; N 0.66 -0.01 2.41; Si -1.58 -2.04 -1.05; N 2.33 -1.59 -0.10; Si 2.62 -0.14 -1.14; Si 1.02 -2.67 0.67; Si -0.76 -0.96 2.73; Si 0.77 1.76 2.41; Si 1.08 2.83 -0.63; N 1.46 2.61 1.04; N -2.93 -1.13 -0.59; Si -1.68 2.59 0.94; Si -3.30 0.47 -0.06; Si 0.82 -1.43 -3.05; N -2.20 0.03 2.74; N -0.81 2.37 2.49"}, "hops": [{"top_eV": 1.51, "top_is": "the highest point of a pull or a band, as no saddle converged", "neighbours_at_the_top_Å": "N 2.35, N 2.45, N 2.45, N 2.46, N 2.49, N 2.76, N 2.98", "next_site_eV": 0.27, "neighbours_there_Å": "N 2.22, N 2.34, N 2.36, N 2.39, N 2.48, N 2.81, N 2.86", "guest_moves_Å": 0.6, "film's_largest_move_Å": 1.4, "lesser_sites_passed": 3}, {"neighbours_at_the_top_Å": "N 2.15, N 2.32, N 2.33, N 2.48, N 2.50, N 2.83", "next_site_eV": 0.3, "neighbours_there_Å": "N 2.28, N 2.29, N 2.55, N 2.55, N 2.57, N 2.57, N 2.60, N 2.64, Si 2.75", "guest_moves_Å": 3.6, "film's_largest_move_Å": 2.2, "lesser_sites_passed": 4}, {"top_eV": 3.42, "neighbours_at_the_top_Å": "N 2.31, N 2.33, N 2.34, N 2.50, N 2.52, N 2.56, N 2.56, N 2.62, Si 2.76", "next_site_eV": 1.02, "neighbours_there_Å": "N 2.24, N 2.34, N 2.42, N 2.46, N 2.51, N 2.56, N 2.56, N 2.61, Si 2.69", "guest_moves_Å": 0.3, "film's_largest_move_Å": 1.3}, {"top_eV": 4.91, "neighbours_at_the_top_Å": "N 2.06, N 2.15, N 2.33, N 2.54, Si 2.56, N 2.60, N 2.85, N 2.90", "next_site_eV": 1.08, "neighbours_there_Å": "N 2.32, N 2.33, N 2.33, N 2.35, N 2.45, N 2.56, N 2.81", "guest_moves_Å": 5.2, "film's_largest_move_Å": 1.2, "lesser_sites_passed": 1}, {"top_eV": 3.71, "neighbours_at_the_top_Å": "N 2.06, N 2.23, N 2.39, N 2.41, N 2.78, N 2.78, N 2.89", "next_site_eV": 1.7, "neighbours_there_Å": "N 2.38, N 2.46, N 2.55, N 2.60, N 2.73, N 2.79, N 2.83, N 2.85, N 2.96", "guest_moves_Å": 6.2, "film's_largest_move_Å": 0.4, "lesser_sites_passed": 4}, {"top_eV": 2.9, "neighbours_at_the_top_Å": "N 2.21, N 2.35, N 2.36, N 2.57, Si 2.68, N 2.81, N 2.89, N 2.89, N 2.94", "next_site_eV": 2.77, "neighbours_there_Å": "N 2.23, N 2.36, N 2.39, N 2.47, N 2.52, N 2.53, N 2.61, Si 2.70", "guest_moves_Å": 2.9, "film's_largest_move_Å": 0.6}], "film's_bonds_changed_at_the_end": {"broken": {"Si–N": 7, "Si–Si": 1}, "made": {"Si–N": 8, "Si–Si": 1}}, "lasting_change_in_the_film_eV": -3.7}}, "cell 3": {"search": "6 paths that a learned potential proposed, 520 pulls (122 of them drawing together atoms of the film that had lost a bond) and 17 bands met 125 sites and 45 converged saddles, in 16,186 force calls, of which the last 7,326 gained little or nothing.", "barrier_eV": {"r²SCAN+rVV10": 6.29, "PBEsol": 5.7, "HSE06": 6.0, "DD-PBE0": 6.02}, "r²SCAN": {"lowest_site": {"film's_bonds_changed": {"broken": {"Si–N": 1}, "made": {"Si–Si": 1}}, "neighbours_Å": "N 2.39, N 2.49, N 2.63, N 2.64, N 2.75, N 2.83, Si 3.29", "guest's_Bader_charge_e": 1.58, "cell's_moment_μB": 0, "film's_strain_energy_eV": 4.61, "atoms_within_3.6_Å_of_the_guest_xyz": "N -0.70 -0.66 -2.19; N 1.36 -1.61 1.32; N -0.84 -0.36 2.46; N -2.26 -1.36 -0.07; N -1.15 1.63 -1.89; N 1.68 1.24 -1.91; Si 0.26 0.83 -2.81; Si 0.10 -1.84 2.37; N 0.67 3.06 0.32; N 3.03 1.02 0.24; Si 0.10 1.12 3.03; Si -2.10 0.29 -2.49; Si 2.12 2.32 0.98; Si -0.21 -2.27 -2.49; N 1.73 1.51 2.47; N 1.38 -2.41 -1.98; Si -1.83 -2.92 -0.13; N -3.15 0.74 1.25; Si -3.52 -0.28 -0.13; Si 3.19 0.60 -1.41"}, "highest_top": {"distance_from_the_lowest_site_Å": 9.2, "film's_bonds_changed_since_then": {"broken": {"Si–N": 3, "Si–Si": 1}, "made": {"Si–N": 4, "Si–Si": 1}}, "neighbours_Å": "N 2.14, N 2.23, N 2.39, N 2.46, N 2.56, N 2.70, N 3.02", "guest's_Bader_charge_e": 1.45, "cell's_moment_μB": 0, "film's_strain_energy_eV": 7.57, "atoms_within_3.6_Å_of_the_guest_xyz": "N -2.08 0.21 0.45; N 1.49 0.83 -1.43; N 1.75 -1.63 -0.08; N -0.06 -1.03 2.24; N -0.83 2.33 -0.67; Si -1.56 -0.19 2.06; Si 2.60 -0.04 -0.42; N 0.19 2.04 1.76; Si -2.28 1.35 -0.90; Si 0.98 -2.24 1.45; Si 0.66 2.39 -1.51; N -1.22 -2.38 -1.42; Si 1.42 -0.18 -2.93; N 3.09 0.72 1.00; Si -0.70 3.15 0.86; N -0.18 -0.25 -3.47; N -2.36 0.93 -2.56"}, "hops": [{"top_eV": 2.14, "neighbours_at_the_top_Å": "N 2.26, N 2.44, N 2.63, N 2.76, N 2.82, N 3.04, Si 3.22", "next_site_eV": 1.2, "neighbours_there_Å": "N 2.23, N 2.39, N 2.54, N 2.67, N 2.97", "guest_moves_Å": 0.5, "film's_largest_move_Å": 1.3, "lesser_sites_passed": 2}, {"top_eV": 3.63, "neighbours_at_the_top_Å": "N 2.23, N 2.31, N 2.38, N 2.48, N 2.58, N 3.07", "next_site_eV": 1.85, "neighbours_there_Å": "N 2.17, N 2.36, N 2.42, N 2.48, N 2.54, N 2.58, Si 2.65, N 2.89", "guest_moves_Å": 5.6, "film's_largest_move_Å": 0.8, "lesser_sites_passed": 4}, {"top_eV": 4.51, "neighbours_at_the_top_Å": "N 2.24, N 2.31, N 2.41, N 2.44, N 2.56, N 2.68, N 2.86", "next_site_eV": 1.58, "neighbours_there_Å": "N 2.30, N 2.39, N 2.51, N 2.51, N 2.55, N 2.80, N 2.94, N 2.94", "guest_moves_Å": 2.7, "film's_largest_move_Å": 1.3, "lesser_sites_passed": 3}, {"top_eV": 3.84, "neighbours_at_the_top_Å": "N 2.29, N 2.44, N 2.52, N 2.58, N 2.58, N 2.77, N 2.79, N 2.92", "next_site_eV": 3.09, "neighbours_there_Å": "N 2.30, N 2.33, N 2.46, N 2.64, N 2.64, N 2.71, N 2.73, Si 2.75, N 2.76", "guest_moves_Å": 0.3, "film's_largest_move_Å": 1.0}, {"top_eV": 5.66, "neighbours_at_the_top_Å": "N 2.15, N 2.31, N 2.39, N 2.53, N 2.62, Si 2.64, N 2.91, N 2.94", "next_site_eV": 2.49, "neighbours_there_Å": "N 2.32, N 2.37, N 2.44, N 2.49, N 2.54, N 2.60, N 2.79, Si 2.81, N 2.86", "guest_moves_Å": 6.5, "film's_largest_move_Å": 1.5, "lesser_sites_passed": 4}, {"neighbours_at_the_top_Å": "N 2.14, N 2.23, N 2.39, N 2.46, N 2.56, N 2.70, N 3.02", "next_site_eV": 5.07, "neighbours_there_Å": "N 2.23, N 2.24, N 2.27, N 2.49, N 2.74", "guest_moves_Å": 6.1, "film's_largest_move_Å": 2.1, "lesser_sites_passed": 4}], "film's_bonds_changed_at_the_end": {"broken": {"Si–N": 8, "Si–Si": 1}, "made": {"Si–N": 7}}, "lasting_change_in_the_film_eV": 3.35}}, "cell 4": {"search": "3 paths that a learned potential proposed, 353 pulls (84 of them drawing together atoms of the film that had lost a bond) and 11 bands met 72 sites and 31 converged saddles, in 10,957 force calls, of which the last 7,277 gained little or nothing.", "barrier_eV": {"r²SCAN": 4.71, "r²SCAN+rVV10": 4.73, "PBEsol": 4.03, "HSE06": 4.55, "DD-PBE0": 4.56}, "r²SCAN": {"lowest_site": {"film's_bonds_changed": {"broken": {"Si–N": 2}, "made": {"Si–N": 1, "Si–Si": 1}}, "neighbours_Å": "N 2.21, N 2.44, N 2.55, N 2.62, N 2.71", "guest's_Bader_charge_e": 1.56, "cell's_moment_μB": 0, "film's_strain_energy_eV": 3.43, "atoms_within_3.6_Å_of_the_guest_xyz": "N 0.47 -1.11 1.85; N 0.72 1.33 -1.92; N -0.88 1.83 1.54; N 2.19 1.41 0.30; N 1.65 -2.10 -0.44; Si 0.96 -2.52 1.10; Si 1.50 2.56 -0.81; Si -2.23 2.10 0.45; N -1.61 2.45 -1.08; N -3.12 0.59 0.41; Si 1.77 0.22 -2.82; Si -0.77 2.05 -2.53; Si 0.94 -2.59 -1.96; N -0.71 -2.73 -1.87; Si -1.24 1.02 3.07; Si 1.33 -0.57 3.17"}, "highest_top": {"distance_from_the_lowest_site_Å": 6.4, "film's_bonds_changed_since_then": {"broken": {"Si–N": 6}, "made": {"Si–N": 8}}, "neighbours_Å": "N 2.19, N 2.26, N 2.31, N 2.36, N 2.39, Si 2.50, Si 2.53, Si 2.59, N 2.72, N 2.74", "guest's_Bader_charge_e": 1.42, "cell's_moment_μB": 0, "film's_strain_energy_eV": 5.93, "atoms_within_3.6_Å_of_the_guest_xyz": "N -1.52 0.61 -1.45; N -1.81 -0.61 1.21; N 0.70 -1.77 1.31; N 0.48 2.18 -0.75; N 2.38 0.23 0.12; Si 1.78 -0.35 1.71; Si 1.83 1.15 -1.33; Si -1.01 -2.18 0.96; Si -2.57 -0.41 -0.35; N -1.47 -2.17 -0.70; N 1.06 0.08 -2.53; N 1.06 1.08 2.39; Si -1.10 2.25 -1.66; Si -0.66 0.31 -2.92"}, "hops": [{"top_eV": 1.35, "neighbours_at_the_top_Å": "N 2.20, N 2.21, N 2.27, N 2.58, N 2.61, N 2.87", "next_site_eV": 0.73, "neighbours_there_Å": "N 2.35, N 2.44, N 2.47, N 2.48, N 2.70, N 2.90", "guest_moves_Å": 3.2, "film's_largest_move_Å": 0.4}, {"top_eV": 1.17, "neighbours_at_the_top_Å": "N 2.45, N 2.67, N 2.68, N 2.71, N 2.79, N 2.87, N 3.02, Si 3.18", "next_site_eV": 0.79, "neighbours_there_Å": "N 2.45, N 2.61, N 2.63, N 2.72, N 2.81, N 2.92, N 2.97", "guest_moves_Å": 1.2, "film's_largest_move_Å": 1.0, "lesser_sites_passed": 1}, {"top_eV": 1.8, "neighbours_at_the_top_Å": "N 2.36, N 2.63, N 2.68, N 2.76, N 2.85, N 3.00, N 3.05, Si 3.19", "next_site_eV": 0.69, "neighbours_there_Å": "N 2.33, N 2.39, N 2.62, N 2.75, N 2.96, N 3.02, Si 3.16", "guest_moves_Å": 0.7, "film's_largest_move_Å": 1.3, "lesser_sites_passed": 1}, {"top_eV": 4.71, "neighbours_at_the_top_Å": "N 2.19, N 2.26, N 2.31, N 2.36, N 2.39, Si 2.50, Si 2.53, Si 2.59, N 2.72, N 2.74", "next_site_eV": 1.07, "neighbours_there_Å": "N 2.15, N 2.24, N 2.30, N 2.45, N 2.69, N 2.83", "guest_moves_Å": 5.0, "film's_largest_move_Å": 0.8}, {"top_eV": 2.5, "neighbours_at_the_top_Å": "N 2.15, N 2.27, N 2.43, N 2.60, N 2.63, N 2.80", "next_site_eV": 2.11, "neighbours_there_Å": "N 2.27, N 2.35, N 2.45, N 2.57, N 2.58, N 2.70, N 2.78, Si 2.85", "guest_moves_Å": 2.9, "film's_largest_move_Å": 0.2}], "film's_bonds_changed_at_the_end": {"broken": {"Si–N": 6}, "made": {"Si–N": 7}}, "lasting_change_in_the_film_eV": 1.14}}}, "doubts": ["Some of these results are doubtful; see the notes after them."], "notes_on_the_results": {"doubts": ["At the lowest site in cell 1, the guest binds to or undoes a flaw of the cell's own (N with 2 bonds, N with 4 bonds), which may hold some of the charge, and may be rarer in a real film.", "At the lowest site in cell 2, the guest binds to or undoes a flaw of the cell's own (N with 4 bonds, Si with 5 bonds), which may hold some of the charge, and may be rarer in a real film.", "At the lowest site in cell 3, the guest binds to or undoes a flaw of the cell's own (N with 2 bonds, N with 4 bonds), which may hold some of the charge, and may be rarer in a real film.", "In cell 3 the guest leaves the film damaged, so a lower way probably exists, which may be a collective one.", "At the lowest site in cell 4, the guest binds to or undoes a flaw of the cell's own (N with 2 bonds, N with 4 bonds), which may hold some of the charge, and may be rarer in a real film.", "In cell 4 the guest leaves the film damaged, so a lower way probably exists, which may be a collective one."]}, "run_times": ["further relaxations at one charge, in r²SCAN at the searches' cutoff, in our DFT code, 4 runs (113 atoms): 472 to 858 s each on 8 vCPUs (AMD EPYC).", "a stretch of the search for hops, in r²SCAN at the searches' cutoff, in our DFT code, 17 runs (113 atoms): 307 to 7,557 s each on 8 vCPUs (AMD EPYC, Intel Xeon).", "searches for saddles and their ends with a learned potential, and not DFT, 8 runs (113 atoms): 333 to 478 s each on one shared H100.", "saddles from proposed paths, in r²SCAN at the searches' cutoff, in our DFT code, 4 runs (113 atoms): 920 to 3,848 s each on 8 vCPUs (AMD EPYC, Intel Xeon).", "single points in r²SCAN, with the search for lower states, in our DFT code, 16 runs (112 to 113 atoms): 54 to 1,363 s each on 8 vCPUs (AMD EPYC, AMD EPYC 9755, Intel Xeon, Intel Xeon 6975P-C).", "single points in r²SCAN, then r²SCAN+rVV10, then PBEsol, with the search for lower states, in our DFT code, 10 runs (113 atoms): 55 to 142 s each on 8 vCPUs (AMD EPYC, AMD EPYC 9755, Intel Xeon).", "single points in HSE06, then DD-PBE0, with the search for lower states, in our DFT code, 5 runs (113 atoms): 11 to 16 s each on one H200.", "relaxations of the film with the guest taken out, in r²SCAN at the searches' cutoff, in our DFT code, 4 runs (112 atoms): 210 to 533 s each on 4 vCPUs (AMD EPYC, AMD EPYC 9755, Intel Xeon).", "a stretch of the search for hops, in r²SCAN at the searches' cutoff, in our DFT code, 3 runs (113 atoms): 3,726 to 7,386 s each on 16 vCPUs (Intel Xeon, Intel Xeon 6975P-C).", "bands that could complete a lower chain, in r²SCAN at the searches' cutoff, in our DFT code, 4 runs (113 atoms): 49 to 52 s each on one H100.", "a stretch of the search for hops, in r²SCAN at the searches' cutoff, in our DFT code (113 atoms): 808 s on one H100.", "single points in HSE06, then DD-PBE0, with the search for lower states, in our DFT code, 4 runs (113 atoms): 13 to 27 s each on one H100.", "single points in HSE06, then DD-PBE0, with the search for lower states, in our DFT code (113 atoms): 335 s on 16 vCPUs (Intel Xeon)."]}